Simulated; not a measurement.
{"formula": "GeS2", "space_group": "Fdd2", "property": "relaxed structure and ground state", "method": {"name": "PBE+D3", "program": "dft", "in_general": "The crystal is relaxed with density functional theory in a plane-wave PAW code, using PBE+D3, with spin. That is PBE, a GGA functional, with the D3(BJ) correction for dispersion forces. DFT starts from a learned potential's guess (PET-MAD or PET-OMat) where that lies near the starting structure, and from the starting structure too where the guess goes far. A few collinear magnetic orders are tried wherever a moment survives, and the relaxation keeps the starting symmetry unless such an order lowers it. All this is at 0 K, for perfectly ordered crystals, without zero-point energy, spin–orbit coupling or a Hubbard U."}, "values": {"volume_Å3_per_atom": 25.2, "density_g_per_cm3": 3.0, "formation_energy_eV_per_atom": -0.335, "band_gap_eV": 2.25, "least_direct_gap_eV": 2.35, "magnetic_order": "none"}, "structure": {"cell": {"a": 11.787, "b": 22.532, "c": 6.832}, "sites": [["Ge", "8a", 0, 0, 0], ["Ge", "16b", 0.1264, 0.1116, 0.2683], ["S", "16b", 0.048, 0.425, 0.2996], ["S", "16b", 0.0577, 0.3717, 0.8237], ["S", "16b", 0.0889, 0.2696, 0.4135]], "relaxed_in": "PBE+D3", "starting_structure": "a calculated one from the Materials Project", "before_relaxation": {"space_group": "Fdd2", "cell": {"a": 11.668, "b": 22.674, "c": 7.262}, "sites": [["Ge", "8a", 0, 0, 0], ["Ge", "16b", 0.1211, 0.1128, 0.2565], ["S", "16b", 0.0483, 0.4265, 0.3112], ["S", "16b", 0.0655, 0.3714, 0.795], ["S", "16b", 0.0912, 0.2724, 0.4061]]}}, "notes_on_the_results": {"notes": ["Relaxed GeS₂: space group Fdd2, 18 atoms in the primitive cell, 25.20 Å³ per atom, 3.00 g/cm³", "Neighbours: Ge1 has 4 S at 2.25 Å [GeS₄ tetrahedron, angles 104 to 120°]. Ge2 has 4 S (2 at 2.23, 1 at 2.24 and 1 at 2.25 Å) [GeS₄ tetrahedron, angles 99 to 115°]. S1 has 2 Ge at 2.25 Å (100° apart). S2 has 2 Ge at 2.23 and 2.24 Å (101° apart). S3 has 2 Ge at 2.23 and 2.25 Å (101° apart). The shortest Ge–Ge distance is 3.44 Å.", "Formation energy: −0.335 eV per atom, from Ge (space group Fd-3m) and orthorhombic S₈ (space group Fddd).", "Magnetism: no moments survive from a start with parallel spins.", "Band gap (PBE+D3): 2.25 eV, indirect, from a point near k = (1, 1, 0.22) to a point near k = (0, 0.5, 0.17). The least direct gap is 2.35 eV, at a point near k = (0, 0.45, 0.19). Here k is in the reciprocal axes of the conventional cell."]}, "run_times": {"this_calculation": ["The learned potential PET-MAD, first guess at the structure, which DFT may not use (18 atoms): 12 s on 4 vCPUs (AMD EPYC).", "PBE+D3 single point, 2 runs (18 atoms): 15 s (96 k-points) and 17 s (20 k-points, spin-polarised) on 4 vCPUs (AMD EPYC).", "PBE+D3 relaxation, 2 runs (18 atoms, 20 k-points): 8 s (2 steps) and 19 s (7 steps) on 4 vCPUs (AMD EPYC).", "PBE+D3 single point with band energies (18 atoms, 20 k-points, bands at 55 k-points): 14 s on 16 vCPUs (Intel Xeon).", "PBE+D3 single point with band energies, 2 runs (18 atoms, 20 k-points): 20 s (bands at 30 k-points) and 21 s (bands at 42 k-points) on 4 vCPUs (AMD EPYC).", "s-dftd3, D3 dispersion energies at several volumes (18 atoms): 1 s on 4 vCPUs (AMD EPYC).", "Together these used 11 vCPU-minutes."]}}